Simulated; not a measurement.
{"formula": "NaInGa2Cl8", "space_group": "P-3", "property": "spin–orbit splittings at the band edges", "method": {"name": "r²SCAN with spin–orbit coupling", "program": "dft", "known_error": "In our tests on 11 semiconductors with no atom heavier than tellurium, r²SCAN's split-off energies were typically 5% under the measured ones (in Carrier and Wei, arXiv:cond-mat/0403409), while its gaps are usually too narrow, and its spin splittings have had only one test against measurement (Sakano et al., arXiv:1205.3005)."}, "notes": ["The bands, and so the gap, were made self-consistent with spin–orbit coupling, with no atom moved.", "The crystal has an inversion, which with time reversal keeps every level twofold, so no band's spins are split.", "Coordinates of k are in the reciprocal axes of the conventional cell.", "The remaining notes are on the crystal's structure and ground state.", "The gap of a halide in r²SCAN+rVV10 is typically 25 to 35% too narrow, by our tests."], "structure": {"cell": {"a": 6.297, "c": 9.238}, "sites": [["Na", "1a", 0, 0, 0], ["In", "1b", 0, 0, 0.5], ["Ga", "2d", "1/3", "2/3", 0.2594], ["Cl", "2d", "1/3", "2/3", 0.4952], ["Cl", "6g", 0.001, 0.339, 0.187]], "relaxed_in": "r²SCAN+rVV10", "starting_structure": "a calculated one from the Alexandria database"}, "values": {"r²SCAN_gap_without_the_coupling_eV": 4.9, "r²SCAN_gap_with_the_coupling_eV": 4.86, "valence_top_at": "near k = (0.42, −0.04, 0.33)", "conduction_bottom_at": "A", "valence_spin_splitting_meV": 0, "valence_spin_splitting_coefficient_α_eV_Å": 0, "conduction_spin_splitting_meV": 0, "conduction_spin_splitting_coefficient_α_eV_Å": 0}, "ground_state": {"method": "r²SCAN+rVV10", "program": "dft", "energy_above_hull_meV_per_atom": 5, "magnetic_order": "none"}, "notes_on_the_results": {"notes": ["Without the coupling, neither edge is a threefold level that lies clear of the other bands, so no split-off energy is given."]}, "run_times": {"this_property": ["r²SCAN single point, 2 runs (12 atoms): 15 s (36 k-points) and 19 s (150 k-points) on 4 vCPUs (Intel Xeon).", "r²SCAN single point with band energies, 3 runs (12 atoms, 36 k-points): from 11 s (bands at 15 k-points) to 32 s (bands at 33 k-points) on 4 vCPUs (Intel Xeon), summing to 74 s.", "r²SCAN+SOC single point with band energies (12 atoms, 36 k-points, with a search for the band edges over many further k-points): 18 s on 16 vCPUs (Intel Xeon).", "Together these used 12 vCPU-minutes."]}}